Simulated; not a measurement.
{"formula": "La3Cu2", "space_group": "P4/mbm", "property": "Bader charges", "method": {"name": "r²SCAN, with Bader's analysis of the density", "program": "our DFT code", "known_error": "In our tests on over 100 crystals, our DFT code's and VASP's mean charges of an element differed by 0.01 e in the median, and by about 0.3 e at most, in perchlorates, where our DFT code's match a calculation with all the electrons."}, "notes": ["Sites are numbered by element in the order of the structure's list, and are given only where an element's atoms differ by 0.05 e or more.", "A Bader charge is not an oxidation state: in a salt it's usually smaller, and in an alloy it also counts how the atoms share the space.", "Our own script averages the atoms' charges, and gives any maximum of the density on a bond between two like atoms of a non-metal or metalloid to those atoms.", "Electrons between the atoms, as in an electride, count as an atom's unless the density has a maximum there."], "caution": "The crystal's structure or ground state is in some doubt; see the notes after the results.", "values": {"mean_charges_e": {"La": 0.83, "Cu": -1.25}, "charges_of_unlike_sites_e": {"La1": 0.52, "La2": 0.99}, "mean_basin_volumes_Å3": {"La": 28.2, "Cu": 24.9}}, "structure": {"cell": {"a": 8.282, "c": 3.922}, "sites": [["La", "2a", 0, 0, 0], ["La", "4h", 0.163, 0.663, 0.5], ["Cu", "4g", 0.384, 0.884, 0]], "relaxed_in": "r²SCAN", "starting_structure": "a guess, made by putting other elements into a known structure and scaling its cell"}, "ground_state": {"method": "r²SCAN", "program": "our DFT code", "energy_above_hull_meV_per_atom": 59, "magnetic_order": "none"}, "notes_on_the_results": {"notes": ["The remaining notes are on the crystal's structure and ground state.", "Started from a learned potential's guess instead, DFT relaxes the crystal into another form, with space group P4/mbm and 26.73 Å³ per atom, which is 16 meV per atom lower.", "Another structure of this formula, one from Alexandria in space group I4/mmm, lies 17 meV per atom below the crystal."]}, "run_times": {"this_property": ["Our DFT code, r²SCAN single point with Bader charges (10 atoms, 350 k-points): 62 s on 4 vCPUs (Intel Xeon)."]}}